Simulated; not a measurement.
{"formula": "ScIr", "space_group": "Pm-3m", "property": "Seebeck coefficient against doping and temperature", "of": {"carriers": "holes"}, "method": {"name": "Boltzmann equation at a constant relaxation time, on HSE06's bands with spin–orbit coupling, as our own script fitted them to its levels and r²SCAN's", "program": "The DFT code and BoltzTraP2 26.3.1", "known_error": "In our tests on five undoped semimetals at 300 K, it had the wrong sign in two, and missed the measured coefficients by 8 to 79 μV/K, while it gave another, Fe₂VAl, a false gap of about 1 eV. In later tests with the DFT code on ScAs and WSi₂, whose bands overlap by over 1 eV, it had the right signs, and missed their small coefficients by up to 7 μV/K. Our only test on a doped crystal whose bands overlap by over 0.1 eV in r²SCAN was Cu₃SbSe₄, which is really a semiconductor, and there it missed measured coefficients by up to 370 μV/K."}, "notes": ["BoltzTraP2 interpolated the bands from 604 k-points that symmetry leaves distinct, and misses further points near the edges by about 6 meV.", "Each mass is that of one parabolic band with as many holes and the same conductivity or Seebeck coefficient. Those are of the holes alone, and count the undoped crystal's own among them.", "While one sign of carrier conducts, the coefficient depends on how the relaxation time changes with energy, and not on its length. The second set of values has scattering in proportion to the density of states, which in doped crystals missed measurements by more, nearly always falling short, and sometimes had the wrong sign. Among undoped semimetals it had the measured sign in CoSi, NbP, NbAs, TaAs and ScAs, but on r²SCAN's bands not in Fe₂VAl.", "Doping only moves the Fermi level in the static crystal's bands, which is crude at 10²¹ per cm³. Phonon drag and polarons are left out, and whether the crystal can be so doped or so heated isn't calculated."], "caution": "Some of these results are doubtful; see the notes after them.", "values": {"net_doping_per_cm3": [1e+18, 1e+19, 1e+20, 1e+21], "seebeck_coefficient_microvolt_per_K": {"300 K": [15, 15, 14, 28], "600 K": [27, 28, 31, 46], "900 K": [24, 25, 31, 57]}, "seebeck_coefficient_with_scattering_by_density_of_states_microvolt_per_K": {"300 K": [26, 26, 29, 20], "600 K": [61, 62, 64, 41], "900 K": [76, 76, 77, 50]}, "conductivity_over_relaxation_time_1e18_per_ohm_m_s": {"300 K": [100, 100, 110, 180], "600 K": [110, 110, 110, 180], "900 K": [120, 120, 130, 190]}, "undoped_seebeck_coefficient_microvolt_per_K": {"300 K": 15, "600 K": 27, "900 K": 24}, "undoped_seebeck_coefficient_with_scattering_by_density_of_states_microvolt_per_K": {"300 K": 26, "600 K": 61, "900 K": 76}, "undoped_conductivity_over_relaxation_time_1e18_per_ohm_m_s": {"300 K": 100, "600 K": 110, "900 K": 120}, "undoped_carriers_of_each_sign_per_cm3": {"300 K": 2.9e+20, "600 K": 3.4e+20, "900 K": 4.3e+20}, "fermi_level_below_the_valence_band_top_eV": {"300 K": [0.14, 0.14, 0.15, 0.33], "600 K": [0.14, 0.14, 0.16, 0.33], "900 K": [0.15, 0.15, 0.17, 0.33]}, "conductivity_mass_in_electron_masses": {"300 K": [0.12, 0.12, 0.12, 0.16], "600 K": [0.13, 0.13, 0.13, 0.16], "900 K": [0.14, 0.14, 0.14, 0.16]}, "seebeck_mass_in_electron_masses": {"300 K": [0.75, 0.75, 0.74, 0.95], "600 K": [0.83, 0.83, 0.83, 0.89], "900 K": [0.85, 0.85, 0.86, 0.85]}, "highest_power_factor_over_relaxation_time_1e10_W_per_m_K2_s": {"300 K": 14, "600 K": 39, "900 K": 63}, "doping_at_that_power_factor_per_cm3": {"300 K": 1e+21, "600 K": 1e+21, "900 K": 1e+21}, "seebeck_coefficient_at_that_power_factor_microvolt_per_K": {"300 K": 28, "600 K": 46, "900 K": 57}, "overlap_of_these_bands_eV": 0.27}, "structure": {"cell": {"a": 3.212}, "sites": [["Sc", "1a", 0, 0, 0], ["Ir", "1b", 0.5, 0.5, 0.5]], "relaxed_in": "r²SCAN", "starting_structure": "a measured one from the Crystallography Open Database"}, "ground_state": {"method": "r²SCAN", "program": "dft", "energy_above_hull_meV_per_atom": 0, "magnetic_order": "none"}, "notes_on_the_results": {"notes": ["The bands are r²SCAN's, corrected by a fit to HSE06's own levels at 107 k-points. Near the edges the fit misses a point that is left out of it by about 22 meV, on average.", "The bands have an overlap of 0.27 eV, against an overlap of 0.36 eV in r²SCAN with spin–orbit coupling. A narrow gap or an overlap can change much with the method, and these results with it.", "Within 0.3 eV of their top, the valence bands have maxima at a point near k = (0.5, 0.45, 0) (12 valleys). Here k is in the reciprocal axes of the conventional cell. Valleys with a barrier of under 15 meV between them count as one.", "If the real crystal has a gap, even HSE06 may leave it too narrow or closed, since the structure was relaxed without one, which can move the bonds that set it.", "The undoped crystal's own electrons and holes change the coefficient by 10 μV/K or more up to 10²⁰ per cm³ at 300 K, up to 10²⁰ at 600 K and up to 10²¹ at 900 K, and the second set's often at heavier doping and lower temperature too. Those values hang on the overlap, and on giving electrons and holes the same relaxation time.", "The undoped values hang on the overlap, and the coefficient above all on the assumption that electrons and holes have the same relaxation time.", "The highest power factor is sought among the dopings of 10¹⁷ to 10²¹ per cm³ that give the coefficient the carriers' own sign, and leave the Fermi level within 0.5 eV of the overlap. At 300, 600 and 900 K it is still rising at one of those limits. At 300, 600 and 900 K its coefficient is under 100 μV/K in size, so the carriers' own conduction of heat would leave a poor thermoelectric."]}, "run_times": {"this_property": ["r²SCAN+SOC single point with band energies, 8 runs (2 atoms, 1,458 k-points): from 6 s (bands at 8 k-points) to 14 s (bands at 247 k-points) on 4 vCPUs (AMD EPYC), summing to 74 s.", "Gaussian-process model of a hybrid's correction to the bands, 5 runs: 3 to 4 s each on 4 vCPUs (AMD EPYC), summing to 17 s.", "HSE06+SOC single point with band energies, 4 runs (2 atoms, 256 k-points, light settings): from 2.3 min (bands at 20 k-points) to 3.8 min (bands at 28 k-points) on 16 vCPUs (AMD EPYC), summing to 12 min.", "BoltzTraP2, band interpolation and Boltzmann transport (2 atoms, 4 bands, 604 irreducible k-points): 56 s on 4 vCPUs (AMD EPYC).", "BoltzTraP2, band interpolation and search for valleys (2 atoms, 4 bands, 604 irreducible k-points): 57 s on 4 vCPUs (AMD EPYC).", "Together these used 3.5 vCPU-hours."]}}